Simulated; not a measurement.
{"formula": "MgCuBi", "space_group": "P6_3mc", "property": "relaxed structure and formation energy", "method": {"name": "r²SCAN", "program": "dft", "known_error": "On compounds other than oxides and halides in our tests, it missed measured formation enthalpies by 0.06 eV per atom and volumes by 1.6% on average. Its competing phases and elements may have used any of our builds. Put on one zero, their energies agreed within 0.13 meV per atom in nine of ten, but about one magnetic run in fifty ended in another state."}, "notes": ["A learned potential took the relaxation's first steps, and DFT finished it. No distortion of lower symmetry was looked for, except any that an order of spins or orbitals brings, so the crystal may be unstable against one.", "The values with spin–orbit coupling rest on a further run, with no atom moved. All the others leave it out. In our tests on four compounds of Pb, formation energies lay 0.12 eV per atom below measured enthalpies on average without the coupling, and 0.03 below with it.", "The hull is built from a list of measured and predicted phases of these elements, in the same method. Most of those were relaxed by a learned potential and then loosely by DFT, which in a few left the potential's cell as it was.", "In our tests the cohesive energies of 22 transition metals missed by 0.4 eV per atom on average, and a compound carries its elements' errors in proportion.", "Without spin–orbit coupling, which lowers free atoms of Tl, Pb, Bi and Po, the cohesive energy is too high.", "The states at the Fermi level are averaged over about 0.1 eV.", "The formation energy is relative to hcp Mg, fcc Cu and rhombohedral Bi."], "values": {"formation_energy_eV_per_atom": -0.072, "energy_above_hull_meV_per_atom": 108, "cohesive_energy_eV_per_atom": 2.7, "band_gap_eV": 0.0, "states_at_fermi_level_per_eV_per_atom": 0.18, "unenhanced_sommerfeld_coefficient_mJ_per_K2_per_mol_of_atoms": 0.42, "density_g_per_cm3": 7.69, "volume_Å3_per_atom": 21.36, "magnetic_order": "none", "formation_energy_with_spin_orbit_eV_per_atom": -0.044, "band_gap_with_spin_orbit_eV": 0.0, "states_at_fermi_level_with_spin_orbit_per_eV_per_atom": 0.18, "dimensions_of_bonding": 3, "is_polar": true, "nearest_neighbours_Å": {"Mg–Cu": 2.72, "Cu–Bi": 2.74}, "neighbours": {"Mg": "3 Cu at 2.72 Å and 6 Bi (3 at 3.17 and 3 at 3.19 Å)", "Cu": "3 Mg at 2.72 Å and 4 Bi (1 at 2.74 and 3 at 2.76 Å)", "Bi": "4 Cu (1 at 2.74 and 3 at 2.76 Å) and 6 Mg (3 at 3.17 and 3 at 3.19 Å)"}, "shortest_distances_of_other_pairs_Å": {"Mg–Mg": 3.74}, "lowest_mixture_of_other_formulas": [{"formula": "Mg3Bi2", "space_group": "Ia-3", "share_of_atoms": 0.556, "formation_energy_eV_per_atom": -0.324, "structure_is_from": "the Materials Project"}, {"formula": "Cu", "share_of_atoms": 0.333}, {"formula": "Bi", "share_of_atoms": 0.111}], "energy_above_that_mixture_meV_per_atom": 108}, "structure": {"cell": {"a": 4.447, "c": 7.482}, "sites": [["Mg", "2a", 0, 0, 0], ["Cu", "2b", "1/3", "2/3", 0.1183], ["Bi", "2b", "1/3", "2/3", 0.7525]], "relaxed_in": "r²SCAN", "before_relaxation": {"source": "a calculated one from the Open Quantum Materials Database", "space_group": "P6_3mc", "cell": {"a": 4.5, "c": 7.546}, "sites": [["Mg", "2a", 0, 0, 0], ["Cu", "2b", "1/3", "2/3", 0.1287], ["Bi", "2b", "1/3", "2/3", 0.7598]]}}, "notes_on_the_results": {"notes": ["Another structure of this formula, one from the Materials Project in space group F-43m, lies 79 meV per atom below the crystal. That structure has a formation energy of −0.151 eV per atom and 21.5 Å³ per atom, and is listed with 3 atoms in its primitive cell. On its own mesh of k-points, that structure's gap is zero in r²SCAN. The Materials Project or the COD lists a sample in that space group.", "No lower state came from starting with parallel spins.", "Its electrons could fill whole bands, but these overlap the next by at least 0.91 eV."]}, "run_times": {"relaxation_and_ground_state": ["The learned potential PET-MAD, first guess at the structure, which DFT may not use (6 atoms): 17 s on 4 vCPUs (Intel Xeon).", "r²SCAN single point, 5 runs (6 atoms): from 5 s (75 k-points, spin-polarised) to 9 s (320 k-points, spin-polarised, light settings) on 4 vCPUs, summing to 35 s.", "r²SCAN relaxation (6 atoms, 405 k-points, 5 steps): 10 s on 4 vCPUs (AMD EPYC).", "r²SCAN single point with band energies (6 atoms, 486 k-points, bands at 155 k-points): 23 s on 4 vCPUs (Intel Xeon).", "r²SCAN single point with density of states (6 atoms, 196 k-points, 1,568-point k-mesh for the density of states): 12 s on 4 vCPUs (Intel Xeon).", "r²SCAN+SOC single point with density of states (6 atoms, 196 k-points, 1,568-point k-mesh for the density of states): 28 s on 16 vCPUs (Intel Xeon).", "Together these used 14 vCPU-minutes."]}}